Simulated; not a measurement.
{"formula": "La2Rh3ZnSn4", "space_group": "P-4m2", "property": "relaxed structure and formation energy", "method": {"name": "r²SCAN", "program": "dft", "known_error": "On alloys and other crystals with few anions or none in our tests, it missed measured formation enthalpies by 0.05 eV per atom and volumes by 1.5% on average. Its competing phases and elements may have used any of our builds. Put on one zero, their energies agreed within 0.13 meV per atom in nine of ten, but about one magnetic run in fifty ended in another state."}, "notes": ["A learned potential took the relaxation's first steps, and DFT finished it. No distortion of lower symmetry was looked for, except any that an order of spins or orbitals brings, so the crystal may be unstable against one.", "The values with spin–orbit coupling rest on a further run, with no atom moved. All the others leave it out.", "The hull is built from a list of measured and predicted phases of these elements, in the same method. Most of those were relaxed by a learned potential and then loosely by DFT, which in a few left the potential's cell as it was.", "In our tests the cohesive energies of 22 transition metals missed by 0.4 eV per atom on average, and a compound carries its elements' errors in proportion.", "The states at the Fermi level are averaged over about 0.1 eV.", "A label such as Rh1 counts that element's sites, in the structure's order.", "Our list of phases has no other structure of this formula, so none was compared.", "r²SCAN puts grey tin, the reference for Sn, about 0.1 eV per atom too far below white tin, the metal (against the real difference in Mehl et al., arXiv:2010.07168). So a metal's formation energy can be about 0.1 eV too high for each Sn atom, as our fit to measured intermetallics also finds, with a wide scatter. That changes its energy above the hull only where elemental Sn is a competing phase."], "structure": {"cell": {"a": 4.563, "c": 10.659}, "sites": [["La", "2g", 0, 0.5, 0.2476], ["Rh", "1a", 0, 0, 0], ["Rh", "2g", 0, 0.5, 0.6253], ["Zn", "1b", 0.5, 0.5, 0], ["Sn", "1c", 0.5, 0.5, 0.5], ["Sn", "1d", 0, 0, 0.5], ["Sn", "2g", 0, 0.5, 0.8676]], "relaxed_in": "r²SCAN", "before_relaxation": {"source": "a calculated one from the Alexandria database", "space_group": "P-4m2", "cell": {"a": 4.555, "c": 10.865}, "sites": [["La", "2g", 0, 0.5, 0.2501], ["Rh", "1a", 0, 0, 0], ["Rh", "2g", 0, 0.5, 0.6273], ["Zn", "1b", 0.5, 0.5, 0], ["Sn", "1c", 0.5, 0.5, 0.5], ["Sn", "1d", 0, 0, 0.5], ["Sn", "2g", 0, 0.5, 0.8661]]}}, "values": {"formation_energy_eV_per_atom": -0.731, "energy_above_hull_meV_per_atom": 45, "cohesive_energy_eV_per_atom": 4.6, "band_gap_eV": 0.0, "states_at_fermi_level_per_eV_per_atom": 0.58, "unenhanced_sommerfeld_coefficient_mJ_per_K2_per_mol_of_atoms": 1.37, "density_g_per_cm3": 8.43, "volume_Å3_per_atom": 22.19, "magnetic_order": "none", "formation_energy_with_spin_orbit_eV_per_atom": -0.729, "band_gap_with_spin_orbit_eV": 0.0, "states_at_fermi_level_with_spin_orbit_per_eV_per_atom": 0.59, "dimensions_of_bonding": 3, "is_polar": false, "nearest_neighbours_Å": {"Rh–Sn": 2.58, "Zn–Sn": 2.68, "La–Sn": 3.45}, "neighbours": {"La": "8 Sn (4 at 3.45 and 4 at 3.53 Å), 6 Rh (2 at 3.49 and 4 at 3.50 Å) and 2 Zn at 3.49 Å [1 more Sn at 4.05 Å]", "Rh1": "4 Sn at 2.68 Å, 4 Zn at 3.23 Å and 4 La at 3.49 Å", "Rh2": "5 Sn (1 at 2.58 and 4 at 2.64 Å) and 4 La at 3.50 Å", "Zn": "4 Sn at 2.68 Å, 4 Rh at 3.23 Å and 4 La at 3.49 Å", "Sn1 and Sn2": "4 Rh at 2.64 Å, 4 Sn at 3.23 Å and 4 La at 3.53 Å [distorted cuboctahedron]", "Sn3": "3 Rh (1 at 2.58 and 2 at 2.68 Å), 2 Zn at 2.68 Å and 4 La at 3.45 Å [1 more La at 4.05 Å]"}, "lowest_mixture_of_other_formulas": [{"formula": "LaRhSn2", "space_group": "Cmcm", "share_of_atoms": 0.743, "formation_energy_eV_per_atom": -0.844, "structure_is_from": "the Materials Project"}, {"formula": "Rh3Zn2Sn", "space_group": "P-3m1", "share_of_atoms": 0.171, "formation_energy_eV_per_atom": -0.543, "structure_is_by_analogy": true}, {"formula": "LaRh2Zn3", "space_group": "P6/mmm", "share_of_atoms": 0.086, "formation_energy_eV_per_atom": -0.65, "structure_is_from": "our own calculations"}], "energy_above_that_mixture_meV_per_atom": 45}, "notes_on_the_results": {"notes": ["The formation energy is relative to double hcp La, fcc Rh, hcp Zn and grey Sn.", "No lower state came from starting with parallel or opposed spins."]}, "run_times": {"relaxation_and_ground_state": ["The learned potential PET-MAD, first guess at the structure, which DFT may not use (10 atoms): 12 s on 4 vCPUs (AMD EPYC).", "r²SCAN single point, 8 runs: from 13 s (10 atoms, 144 k-points, light settings) to 95 s (20 atoms, 72 k-points, spin-polarised, light settings) on 4 vCPUs, summing to 5.7 min.", "r²SCAN single point (20 atoms, 72 k-points, spin-polarised, light settings): 17 s on 16 vCPUs (AMD EPYC).", "r²SCAN relaxation (10 atoms, 192 k-points, 4 steps): 17 s on 16 vCPUs (Intel Xeon).", "r²SCAN single point with band energies (10 atoms, 196 k-points, bands at 121 k-points): 23 s on 16 vCPUs (Intel Xeon).", "r²SCAN single point with density of states (10 atoms, 147 k-points, 1,176-point k-mesh for the density of states): 25 s on 16 vCPUs (Intel Xeon).", "r²SCAN+SOC single point with density of states (10 atoms, 147 k-points, 1,176-point k-mesh for the density of states): 1.8 min on 16 vCPUs (Intel Xeon).", "Together these used 74 vCPU-minutes."]}}